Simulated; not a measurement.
{"layers_of": "CO", "formula": "CO", "series": "Only the coverage changes.", "face": "Ru(10-15)", "about": "Part of a network of reactions for the thermal atomic layer deposition of Ru on itself. The slab was cut from the crystal at rev-vdW-DF2's lattice (a = 2.711, c = 4.276 Å), and is 7.2 Å thick, with its lowest 50% of atoms held. It has narrow (0001) terraces, between steps of both close-packed sorts. In rev-vdW-DF2's tests of this slab with Cl, CO and an adatom, a finer k-mesh than the energies' moved an energy of adsorption by up to 0.01 eV (0.6%), a wider cell (where the site was the same) by 0.01 eV (0.6%), and more held layers by 0.13 eV (7.0%), where the percentages are of those energies' mean size.", "method": "Plane-wave PAW DFT in our DFT code. rev-vdW-DF2 made the structures and vibrations, from starts that learned potentials proposed, and r²SCAN+rVV10, optB88-vdW and RPBE are single points on those structures. optB88-vdW is close kin to rev-vdW-DF2, so their agreement shows little. RPBE has no dispersion, so it binds large fragments too weakly, to the slab and to each other. A star marks what is adsorbed. Energies are electronic, with no zero-point energy unless they say so. PET-MAD ran with D3 dispersion. The slab is Ru80, with its lowest 40 atoms held, in a cell of 1.35 nm² by 25 Å, with a dipole correction. Its k-mesh is 2×2 shifted for structures and 3×3 for energies, which are extrapolated from a Gaussian smearing of 0.2 eV. Each energy had a search for lower electronic states. rev-vdW-DF2's also tested for a magnet, and the other methods have spin only where it found one. Each layer is the lowest that was found with every copy whole and touching the slab, and with no atom of the slab over about 1.8 Å from its site. It has to repeat with the cell, so an order that doesn't fit is missed. Copies may not come within bonding distance, of about 1.25 single bonds, except by metal, Si or B atoms, or as bare P. Nothing here tests a layer against breaking up, or against a compound of the film.", "known_errors": ["Against 9 binding energies of H, O and small molecules on Ru, Rh and Ir, derived from measurements, the mean absolute error was 0.33 eV (29% of the mean size) in rev-vdW-DF2, 0.49 (43%) in r²SCAN+rVV10, 0.33 (29%) in optB88-vdW and 0.29 (25%) in RPBE. In rev-vdW-DF2, all of them were too strong. RPBE's error is mostly that of NH₃ and two alkanes, which it binds too weakly or not at all. In rev-vdW-DF2, 7 differences between them of over 0.2 eV (0.61 on average) were 25% off, and 100% had the right sign. So rev-vdW-DF2 missed our pass mark (0.2 eV and 25%, with differences under 50% off and 85% right in sign). Trends between faces are barely tested. No measured case had a halogen, a precursor or a large ligand, or was on Mo or a compound.", "Against the 7 densest layers seen in vacuum on Ru and Rh, the mean absolute error was 0.10 of a layer (17% of the mean size) in rev-vdW-DF2, 0.14 (23%) in r²SCAN+rVV10, 0.10 (17%) in optB88-vdW and 0.08 (14%) in RPBE. Ours end where one more molecule binds by under 30 kT, partly at assumed temperatures, and Cl's and Br's were 56% and 31% too dense in rev-vdW-DF2, though slow sticking may limit the measured ones. Against 2 measured falls of binding with coverage on Ru, the mean absolute error was 0.18 eV (41% of the mean size) in rev-vdW-DF2, 0.15 (34%) in r²SCAN+rVV10, 0.18 (40%) in optB88-vdW and 0.07 (16%) in RPBE. So rev-vdW-DF2 met our pass mark (20% in the layers, and 0.2 eV and 50% in the falls). No measured case was of a large ligand, or on Mo or a compound.", "For 42 random fragments and faces, a search twice as long from another seed differed by 0.010 eV a copy on average over 216 counts (4% of their mean change with coverage), and 0.24 at worst, where no atom of the slab had moved by over 0.8 Å. Where one had, it was 0.037 eV a copy on average over 69 counts (11% of their mean change with coverage), and 0.23 at worst.", "In 54 random cases with no spin in the narrower cells, VASP's r²SCAN+rVV10 gave the changes in a copy's mean energy with coverage within 0.011 eV of this program's on average (2.4% of their mean size), and 0.05 eV at worst."], "search": "At each count the learned potential PET-MAD began 64 to 96 relaxations, of ordered and random arrangements and of changes to the lowest. Another learned potential also ranked the lowest, with short anneals. DFT relaxed up to 5 of each count, and a lower one may exist.", "reaction": "CO(g) → CO*", "how_to_read": "A further copy's energy is the mean for those added since the row before. Structures have z from the clean slab's highest atom. Only the last listed copy vibrates, with everything else still, and it needn't be a typical one.", "clean_face_in_rev-vdW-DF2": {"sides_Å": [[12.57, 0.0], [-1.17, 10.78]], "repeats_of_its_smallest_cell": 4, "work_function_eV": 4.87, "highest_atoms_Å": "Ru 11.09 9.38 -2.29; Ru 11.38 6.69 -2.30; Ru 11.67 3.99 -2.30; Ru 11.97 1.30 -2.30; Ru 3.05 8.51 -1.58; Ru 3.34 5.82 -1.58; Ru 3.63 3.12 -1.58; Ru 3.93 0.43 -1.58; Ru 9.04 7.80 -1.49; Ru 9.34 5.10 -1.49; Ru 9.63 2.41 -1.49; Ru 8.75 10.49 -1.49; Ru 0.99 6.92 -0.91; Ru 1.29 4.23 -0.91; Ru 1.58 1.53 -0.91; Ru 0.70 9.62 -0.91; Ru 6.67 8.90 -0.76; Ru 6.97 6.21 -0.76; Ru 7.26 3.52 -0.76; Ru 7.55 0.82 -0.76; Ru 11.30 8.04 -0.15; Ru 11.60 5.35 -0.15; Ru 11.89 2.65 -0.15; Ru 11.01 10.74 -0.15; Ru 4.74 7.33 0.00; Ru 5.03 4.64 0.00; Ru 5.32 1.94 0.00; Ru 4.44 10.03 0.00"}, "layers": [{"copies": 1, "per_nm²": 0.7, "each_further_copy_eV": {"rev-vdW-DF2": -2.17, "r²SCAN+rVV10": -2.4, "optB88-vdW": -2.03, "RPBE": -1.42, "range": "0.98 eV, 49% of their mean size (0.37 eV without RPBE)", "signs": "agree"}, "in_rev-vdW-DF2": {"copies_by_their_bonds": {"C to 3 Ru; O to 2 Ru": 1}, "bonds_to_the_slab_Å": {"C–Ru": "2.05 to 2.08", "O–Ru": "2.29"}, "mean_bader_charge_e": -0.82, "work_function_eV": 4.95, "largest_move_of_a_slab_atom_Å": 0.15, "the_last_copy's_wavenumbers_cm-1": "215 239 355 407 476 1131", "structure_Å": "C 9.29 3.73 -0.04; O 10.20 3.83 0.90"}}, {"copies": 4, "per_nm²": 3.0, "each_further_copy_eV": {"rev-vdW-DF2": -2.03, "r²SCAN+rVV10": -2.19, "optB88-vdW": -1.97, "RPBE": -1.62, "range": "0.57 eV, 29% of their mean size (0.22 eV without RPBE)", "signs": "agree"}, "mean_of_all_copies_eV": {"rev-vdW-DF2": -2.06, "r²SCAN+rVV10": -2.24, "optB88-vdW": -1.98, "RPBE": -1.57}, "in_rev-vdW-DF2": {"copies_by_their_bonds": {"C to 1 Ru": 1, "C to 2 Ru": 1, "C to 3 Ru; O to 2 Ru": 1, "C to 3 Ru": 1}, "bonds_to_the_slab_Å": {"C–Ru": "1.90 to 2.44", "O–Ru": "2.27 to 2.28"}, "to_the_nearest_other_copy_Å": "3.96 to 4.77", "mean_bader_charge_e": -0.45, "work_function_eV": 5.7, "largest_move_of_a_slab_atom_Å": 0.14, "the_last_copy_is_bonded": "C to 3 Ru", "the_last_copy's_wavenumbers_cm-1": "51 147 215 288 362 1751", "structure_Å": "C 5.16 7.28 1.92; O 5.43 7.27 3.04; C 10.68 6.59 1.29; O 10.09 6.54 2.30; C 9.58 1.04 -0.04; O 10.50 1.13 0.89; C 5.98 3.45 1.34; O 6.37 3.39 2.45"}}, {"copies": 8, "per_nm²": 5.9, "each_further_copy_eV": {"rev-vdW-DF2": -2.0, "r²SCAN+rVV10": -2.16, "optB88-vdW": -1.99, "RPBE": -1.6, "range": "0.56 eV, 29% of their mean size (0.17 eV without RPBE)", "signs": "agree"}, "mean_of_all_copies_eV": {"rev-vdW-DF2": -2.03, "r²SCAN+rVV10": -2.2, "optB88-vdW": -1.98, "RPBE": -1.59}, "in_rev-vdW-DF2": {"copies_by_their_bonds": {"C to 2 Ru": 6, "C to 1 Ru": 2}, "bonds_to_the_slab_Å": {"C–Ru": "1.90 to 2.11"}, "to_the_nearest_other_copy_Å": "2.68 to 3.30", "mean_bader_charge_e": -0.26, "work_function_eV": 6.45, "largest_move_of_a_slab_atom_Å": 0.15, "the_last_copy_is_bonded": "C to 2 Ru", "the_last_copy's_wavenumbers_cm-1": "42 183 239 342 386 1851", "structure_Å": "C 10.90 3.90 1.29; O 10.22 3.83 2.24; C 10.35 9.31 1.31; O 9.69 9.23 2.28; C 0.08 -4.11 1.53; O 0.12 -4.08 2.69; C 5.74 0.60 1.59; O 5.85 0.89 2.72; C 7.70 6.29 1.11; O 8.09 6.33 2.19; C 5.03 4.54 1.94; O 5.06 4.50 3.09; C 4.52 8.69 1.60; O 4.50 8.38 2.73; C -0.46 1.34 1.52; O -0.39 1.32 2.69"}}, {"copies": 12, "per_nm²": 8.9, "each_further_copy_eV": {"rev-vdW-DF2": -1.91, "r²SCAN+rVV10": -2.06, "optB88-vdW": -1.87, "RPBE": -1.28, "range": "0.78 eV, 44% of their mean size (0.19 eV without RPBE)", "signs": "agree"}, "mean_of_all_copies_eV": {"rev-vdW-DF2": -1.99, "r²SCAN+rVV10": -2.15, "optB88-vdW": -1.95, "RPBE": -1.49}, "in_rev-vdW-DF2": {"copies_by_their_bonds": {"C to 2 Ru": 8, "C to 1 Ru": 4}, "bonds_to_the_slab_Å": {"C–Ru": "1.91 to 2.10"}, "to_the_nearest_other_copy_Å": "2.84 to 3.17", "mean_bader_charge_e": -0.24, "work_function_eV": 6.73, "largest_move_of_a_slab_atom_Å": 0.13, "the_last_copy_is_bonded": "C to 1 Ru", "the_last_copy's_wavenumbers_cm-1": "50 93 384 387 406 1969", "structure_Å": "C 4.75 3.27 1.57; O 4.41 3.20 2.68; C 5.40 6.03 1.57; O 5.81 6.08 2.67; C 1.87 1.43 1.10; O 2.05 1.35 2.24; C 11.50 3.97 1.53; O 11.43 3.97 2.70; C 10.36 6.58 1.15; O 9.59 6.49 2.03; C 4.17 8.66 1.57; O 3.83 8.59 2.69; C -1.64 9.36 1.53; O -1.72 9.36 2.70; C 5.98 0.64 1.57; O 6.39 0.70 2.67; C 7.92 3.59 1.12; O 8.25 3.62 2.23; C 10.95 1.18 1.16; O 10.18 1.10 2.04; C 7.34 8.98 1.12; O 7.66 9.02 2.23; C 1.29 6.81 1.10; O 1.47 6.74 2.23"}}, {"copies": 16, "per_nm²": 11.8, "each_further_copy_eV": {"rev-vdW-DF2": -1.36, "r²SCAN+rVV10": -1.57, "optB88-vdW": -1.23, "RPBE": -0.41, "range": "1.16 eV, 102% of their mean size (0.34 eV without RPBE)", "signs": "agree"}, "mean_of_all_copies_eV": {"rev-vdW-DF2": -1.83, "r²SCAN+rVV10": -2.01, "optB88-vdW": -1.77, "RPBE": -1.22}, "in_rev-vdW-DF2": {"copies_by_their_bonds": {"C to 2 Ru": 8, "C to 1 Ru": 5, "C to 4 Ru; O to 1 Ru": 3}, "bonds_to_the_slab_Å": {"C–Ru": "1.91 to 2.41", "O–Ru": "2.17 to 2.23"}, "to_the_nearest_other_copy_Å": "2.69 to 2.82", "mean_bader_charge_e": -0.28, "work_function_eV": 6.85, "largest_move_of_a_slab_atom_Å": 0.22, "the_last_copy_is_bonded": "C to 2 Ru", "the_last_copy's_wavenumbers_cm-1": "78 217 327 357 419 1859", "structure_Å": "C 1.63 4.15 1.06; O 1.81 4.08 2.19; C 1.13 7.01 1.09; O 1.26 7.08 2.24; C 7.26 6.24 1.23; O 7.39 6.26 2.38; C 2.57 9.67 0.25; O 1.63 9.68 1.04; C 7.56 9.08 1.02; O 7.97 9.18 2.09; C 3.44 1.75 0.20; O 2.54 1.58 1.03; C 7.99 3.48 1.08; O 8.32 3.44 2.18; C 6.26 0.69 1.58; O 6.74 0.75 2.64; C 11.26 3.89 1.55; O 11.10 3.91 2.71; C -0.12 1.33 1.54; O 0.22 1.41 2.65; C 10.61 6.59 1.39; O 10.13 6.59 2.45; C 10.97 9.37 1.57; O 11.02 9.32 2.73; C 10.13 1.12 0.06; O 9.18 1.01 0.89; C 4.36 5.94 1.62; O 3.96 5.93 2.72; C 5.18 3.32 1.72; O 5.13 3.29 2.88; C 4.78 8.66 1.71; O 4.87 8.66 2.88"}}, {"copies": 20, "per_nm²": 14.8, "each_further_copy_eV": {"rev-vdW-DF2": -0.54, "r²SCAN+rVV10": -0.74, "optB88-vdW": -0.37, "RPBE": 0.46, "range": "1.20 eV, 227% of their mean size (0.37 eV without RPBE)", "signs": "differ, but only by RPBE's"}, "mean_of_all_copies_eV": {"rev-vdW-DF2": -1.57, "r²SCAN+rVV10": -1.75, "optB88-vdW": -1.49, "RPBE": -0.88}, "in_rev-vdW-DF2": {"copies_by_their_bonds": {"C to 4 Ru; O to 1 Ru": 6, "C to 1 Ru": 6, "C to 2 Ru": 5, "C to 3 Ru": 2, "C to 3 Ru; O to 2 Ru": 1}, "bonds_to_the_slab_Å": {"C–Ru": "1.88 to 2.47", "O–Ru": "2.11 to 2.26"}, "to_the_nearest_other_copy_Å": "2.47 to 2.79", "mean_bader_charge_e": -0.33, "work_function_eV": 6.68, "largest_move_of_a_slab_atom_Å": 0.68, "the_last_copy_is_bonded": "C to 4 Ru; O to 1 Ru", "the_last_copy's_wavenumbers_cm-1": "269 305 357 442 474 1364", "structure_Å": "C 9.64 6.48 0.07; O 8.70 6.33 0.88; C 10.29 1.11 0.07; O 9.41 1.03 0.96; C 11.70 2.59 1.94; O 11.55 2.52 3.07; C 11.40 5.39 1.94; O 11.26 5.42 3.08; C 7.05 1.98 1.33; O 7.48 2.15 2.41; C 6.59 4.81 1.97; O 7.27 4.88 2.89; C 6.57 7.68 1.22; O 7.01 7.59 2.31; C 1.51 4.26 1.07; O 1.66 4.27 2.21; C 6.35 10.16 1.23; O 6.72 10.21 2.35; C 8.75 9.12 -0.03; O 9.56 9.21 0.97; C 4.63 3.27 1.89; O 4.21 3.10 2.97; C -0.49 8.03 1.78; O -0.04 8.07 2.83; C 0.37 0.14 1.79; O 0.80 0.21 2.85; C 5.03 0.51 1.81; O 4.68 0.49 2.92; C 4.38 5.91 1.90; O 3.94 5.97 2.97; C 2.81 7.01 0.15; O 1.87 6.98 0.97; C 3.36 1.84 0.15; O 2.44 1.67 0.97; C 4.19 8.63 1.80; O 3.85 8.60 2.91; C 2.50 9.80 0.13; O 1.56 9.70 0.95; C 9.90 3.81 0.07; O 8.94 3.73 0.87"}}, {"copies": 21, "per_nm²": 15.5, "each_further_copy_eV": {"rev-vdW-DF2": 0.05, "r²SCAN+rVV10": -0.11, "optB88-vdW": 0.19, "RPBE": 1.06, "range": "1.17 eV, 332% of their mean size (0.30 eV without RPBE)", "signs": "differ"}, "mean_of_all_copies_eV": {"rev-vdW-DF2": -1.5, "r²SCAN+rVV10": -1.67, "optB88-vdW": -1.41, "RPBE": -0.79}, "in_rev-vdW-DF2": {"copies_by_their_bonds": {"C to 2 Ru": 7, "C to 4 Ru; O to 1 Ru": 6, "C to 1 Ru": 5, "C to 3 Ru; O to 2 Ru": 2, "C to 3 Ru": 1}, "bonds_to_the_slab_Å": {"C–Ru": "1.86 to 2.52", "O–Ru": "2.11 to 2.33"}, "to_the_nearest_other_copy_Å": "2.40 to 2.74", "mean_bader_charge_e": -0.34, "work_function_eV": 6.63, "largest_move_of_a_slab_atom_Å": 0.77, "the_last_copy_is_bonded": "C to 2 Ru", "the_last_copy's_wavenumbers_cm-1": "190 279 361 411 475 1820", "structure_Å": "C 9.62 6.47 0.04; O 8.67 6.34 0.85; C -0.50 7.90 1.78; O -0.07 7.83 2.84; C 9.93 3.81 0.06; O 8.96 3.75 0.86; C 12.22 2.66 1.98; O 12.31 2.62 3.12; C 6.73 4.83 1.98; O 7.42 4.90 2.89; C 8.80 9.11 -0.02; O 9.58 9.17 1.00; C 6.70 7.81 1.29; O 7.16 7.72 2.37; C 7.31 1.90 1.26; O 7.75 2.09 2.33; C 9.63 1.05 -0.04; O 10.39 1.13 0.99; C 2.90 7.13 0.15; O 1.94 7.12 0.94; C 2.98 4.40 0.07; O 3.33 4.42 1.26; C 0.48 -0.01 1.82; O 0.91 -0.01 2.89; C 2.53 9.83 0.14; O 1.59 9.72 0.94; C 4.71 6.24 2.08; O 4.46 6.11 3.20; C 3.43 1.80 0.18; O 2.47 1.68 0.97; C 5.09 3.00 2.08; O 4.86 3.06 3.22; C 6.59 10.26 1.15; O 6.98 10.31 2.27; C 4.26 8.74 1.88; O 3.94 8.68 3.00; C 5.07 0.47 1.85; O 4.63 0.45 2.93; C 10.93 5.35 2.05; O 10.61 5.33 3.15; C 0.69 4.89 1.10; O 1.08 4.97 2.21"}}, {"copies": 22, "per_nm²": 16.2, "mean_of_all_copies_eV": {"rev-vdW-DF2": -1.41, "r²SCAN+rVV10": -1.58, "optB88-vdW": -1.33, "RPBE": -0.72}, "in_rev-vdW-DF2": {"copies_by_their_bonds": {"C to 1 Ru": 9, "C to 4 Ru; O to 1 Ru": 7, "C to 2 Ru": 4, "C to 3 Ru": 2}, "bonds_to_the_slab_Å": {"C–Ru": "1.86 to 2.53", "O–Ru": "2.09 to 2.22"}, "to_the_nearest_other_copy_Å": "2.32 to 2.78", "mean_bader_charge_e": -0.31, "work_function_eV": 6.45, "largest_move_of_a_slab_atom_Å": 0.94, "the_last_copy_is_bonded": "C to 1 Ru", "the_last_copy's_wavenumbers_cm-1": "133 150 389 465 492 2048", "structure_Å": "C 10.27 1.11 0.06; O 9.31 1.03 0.89; C 6.45 7.59 2.14; O 7.16 7.68 3.03; C 6.16 10.28 1.27; O 6.61 10.25 2.35; C 11.51 8.16 1.87; O 11.71 8.21 3.00; C 0.74 0.21 1.91; O 1.29 0.36 2.90; C 11.20 5.41 1.98; O 10.98 5.40 3.11; C 11.35 2.50 2.03; O 11.10 2.46 3.15; C 6.63 4.83 1.96; O 7.32 4.89 2.88; C 7.10 2.00 1.31; O 7.56 2.16 2.38; C 9.89 3.83 0.07; O 8.91 3.75 0.85; C 4.07 8.69 1.95; O 3.55 8.75 2.99; C 1.33 6.84 1.04; O 1.55 6.77 2.17; C 2.48 9.68 0.14; O 1.55 9.61 0.97; C 4.42 6.30 2.33; O 4.15 5.98 3.40; C 4.94 0.50 1.78; O 4.51 0.48 2.86; C 3.40 1.79 0.11; O 2.47 1.69 0.94; C 0.75 3.73 1.09; O 1.09 3.85 2.21; C 2.95 4.64 0.07; O 3.29 4.58 1.25; C 4.95 3.06 1.98; O 4.69 3.10 3.11; C 9.30 9.13 0.05; O 8.31 8.95 0.82; C 9.57 6.49 0.08; O 8.59 6.38 0.87; C 9.88 10.44 2.20; O 9.42 10.27 3.23"}}, {"copies": 24, "per_nm²": 17.7, "mean_of_all_copies_eV": {"rev-vdW-DF2": -1.25, "r²SCAN+rVV10": -1.41, "optB88-vdW": -1.17, "RPBE": -0.52}, "in_rev-vdW-DF2": {"copies_by_their_bonds": {"C to 1 Ru": 12, "C to 3 Ru": 8, "C to 4 Ru; O to 1 Ru": 4}, "bonds_to_the_slab_Å": {"C–Ru": "1.89 to 2.23", "O–Ru": "2.13"}, "to_the_nearest_other_copy_Å": "2.26 to 2.63", "mean_bader_charge_e": -0.27, "work_function_eV": 6.43, "largest_move_of_a_slab_atom_Å": 0.51, "the_last_copy_is_bonded": "C to 3 Ru", "the_last_copy's_wavenumbers_cm-1": "308 322 403 445 446 1611", "structure_Å": "C 0.06 6.82 1.17; O 0.37 6.85 2.31; C 2.86 0.31 0.30; O 3.11 0.34 1.48; C 2.28 5.70 0.30; O 2.52 5.73 1.48; C 4.06 7.26 2.11; O 3.91 7.24 3.25; C -0.24 9.51 1.17; O 0.08 9.55 2.31; C 3.77 9.95 2.11; O 3.62 9.94 3.25; C 0.64 1.43 1.17; O 0.96 1.46 2.31; C 5.99 10.18 1.71; O 6.62 10.25 2.66; C 4.36 4.56 2.11; O 4.21 4.55 3.25; C 0.35 4.12 1.17; O 0.66 4.16 2.31; C 10.41 7.95 2.06; O 10.07 7.91 3.15; C 4.65 1.87 2.11; O 4.50 1.85 3.25; C 6.28 7.49 1.70; O 6.92 7.55 2.66; C 2.57 3.00 0.30; O 2.82 3.03 1.48; C 10.12 10.64 2.06; O 9.77 10.61 3.14; C 10.71 5.25 2.06; O 10.36 5.22 3.14; C 6.86 2.10 1.70; O 7.50 2.16 2.66; C 9.19 9.18 0.03; O 8.18 9.06 0.80; C 9.48 6.48 0.03; O 8.47 6.37 0.80; C 6.57 4.79 1.71; O 7.21 4.86 2.66; C 10.07 1.09 0.03; O 9.06 0.98 0.80; C 11.00 2.56 2.06; O 10.65 2.52 3.15; C 9.78 3.79 0.03; O 8.76 3.67 0.80; C 1.99 8.39 0.30; O 2.23 8.42 1.48"}}, {"copies": 25, "per_nm²": 18.5, "mean_of_all_copies_eV": {"rev-vdW-DF2": -1.13, "r²SCAN+rVV10": -1.29, "optB88-vdW": -1.07, "RPBE": -0.43}, "in_rev-vdW-DF2": {"copies_by_their_bonds": {"C to 1 Ru": 12, "C to 3 Ru": 8, "C to 4 Ru; O to 1 Ru": 4, "C to 2 Ru": 1}, "bonds_to_the_slab_Å": {"C–Ru": "1.84 to 2.38", "O–Ru": "2.14 to 2.19"}, "to_the_nearest_other_copy_Å": "2.21 to 2.69", "mean_bader_charge_e": -0.28, "work_function_eV": 6.25, "largest_move_of_a_slab_atom_Å": 1.58, "the_last_copy_is_bonded": "C to 2 Ru", "the_last_copy's_wavenumbers_cm-1": "223 289 391 524 612 1822", "structure_Å": "C 0.27 6.78 1.17; O 0.61 6.83 2.29; C 2.90 0.32 0.28; O 3.14 0.35 1.46; C 2.49 5.72 0.09; O 3.36 5.82 0.99; C 4.00 7.62 2.92; O 3.30 7.47 3.81; C -0.14 9.49 1.15; O 0.18 9.54 2.28; C 3.78 10.04 2.11; O 3.61 10.07 3.25; C 0.69 1.46 1.16; O 1.02 1.50 2.29; C 6.01 10.17 1.69; O 6.64 10.36 2.64; C 4.31 4.24 2.90; O 3.59 4.27 3.78; C 0.51 4.18 1.16; O 0.85 4.19 2.29; C 10.63 7.94 2.09; O 10.46 7.93 3.21; C 4.66 1.84 2.11; O 4.50 1.78 3.25; C 6.83 7.85 2.42; O 7.68 7.97 3.19; C 2.65 3.03 0.22; O 2.97 3.09 1.38; C 10.17 10.63 2.03; O 9.81 10.58 3.12; C 10.92 5.27 2.11; O 10.74 5.24 3.24; C 6.88 2.10 1.69; O 7.54 2.06 2.64; C 9.24 9.16 0.03; O 8.23 9.08 0.80; C 9.50 6.48 0.09; O 8.51 6.37 0.87; C 7.16 4.56 2.41; O 8.02 4.61 3.17; C 10.10 1.10 0.03; O 9.10 0.99 0.80; C 11.06 2.58 2.04; O 10.69 2.52 3.12; C 9.83 3.81 0.04; O 8.81 3.67 0.80; C 2.09 8.39 0.21; O 2.43 8.40 1.37; C 5.61 6.06 2.97; O 5.80 6.08 4.13"}}], "denser_layers": "The search stopped once further copies bound over 3.5 eV more weakly than a lone one on PET-MAD. Beyond 22 in the cell further copies are unbound against CO(g) in every method, so those rows are forced packings. A real layer may saturate well before that, or take up more by rebuilding the face further.", "whether_the_methods_agree_on_further_copies": {"margin_eV": 0.05, "on_each_member's_sign": {"agree": 5, "disagree": 2}, "on_each_pair's_order": {"agree": 18, "disagree": 2, "too_close_to_tell": 1}}, "doubts": ["Some of these results are doubtful; see the notes after them."], "notes_on_the_results": {"doubts": ["With 22, 25 in the cell, atoms of the slab move by up to 1.6 Å, which the listed structures don't show. So those energies include a lifting of atoms or a rebuilding of the face, which wasn't searched for itself. They can lie several eV a cell above the lowest, so no further copy's energy is listed between such a row and the next."]}, "run_times": ["a search for a fragment's layers with the learned potential PET-MAD (136 atoms): 5,752 s on 16 vCPUs (AMD EPYC).", "anneals by molecular dynamics, and relaxations with a learned potential, and not DFT, 10 runs (82 to 130 atoms): 30 to 116 s each on one shared H100.", "relaxations with a learned potential, and not DFT, 10 runs (82 to 130 atoms): 1 to 5 s each on one shared H100.", "rev-vdW-DF2 relaxation of a slab in our DFT code, 41 runs (80 to 130 atoms): 45 to 784 s each on 16 vCPUs (AMD EPYC, Intel Xeon).", "rev-vdW-DF2 single point on a slab in our DFT code, with a search for lower electronic states, 12 runs (80 to 130 atoms): 31 to 1,191 s each on 16 vCPUs (AMD EPYC).", "r²SCAN+rVV10 single point on a slab in our DFT code, with a search for lower electronic states, 11 runs (80 to 130 atoms): 170 to 446 s each on 16 vCPUs (AMD EPYC).", "optB88-vdW single point on a slab in our DFT code, with a search for lower electronic states, 11 runs (80 to 130 atoms): 45 to 218 s each on 16 vCPUs (AMD EPYC, Intel Xeon).", "RPBE single point on a slab in our DFT code, with a search for lower electronic states, 11 runs (80 to 130 atoms): 39 to 134 s each on 16 vCPUs (AMD EPYC).", "rev-vdW-DF2 force constants of an adsorbate by finite differences in our DFT code, 10 runs (82 to 130 atoms): 285 to 672 s each on 16 vCPUs (AMD EPYC)."]}